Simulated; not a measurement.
{"formula": "Ag2HgO2", "space_group": "P4_32_12", "property": "refractive index and optical absorption", "method": {"name": "r²SCAN by independent particles, moved to HSE06's gap, without excitons, local fields, phonons or spin–orbit coupling", "program": "dft", "known_error": "In our tests on 54 crystals with direct gaps over 1.2 eV, it missed the refractive index measured below the gap by 3% on average, while Abbe numbers were about a quarter too high, and absorption near the edge was often only half the measured."}, "notes": ["The onsets share the error of HSE06's gap. In our tests on 80 compounds of Cu or Ag, HSE06 missed the measured gap by 0.35 eV on average, and was usually too narrow.", "The remaining notes are on the crystal's structure and ground state.", "r²SCAN puts Cu's and Ag's filled d levels too high, so such a compound's gap is typically 0.8 to 1.5 eV too narrow, and can close."], "caution": "Some of these results are doubtful; see the notes after them.", "values": {"refractive_index_at_long_wavelengths": 2.59, "electronic_permittivity": 6.72, "refractive_index_at_589_nm": 2.92, "refractive_index_at_589_nm_by_polarisation": {"across c": 2.85, "along c": 3.06}, "birefringence_at_long_wavelengths": 0.19, "birefringence_at_589_nm": 0.202, "abbe_number": null, "onset_of_direct_absorption_at_1_per_μm_eV": 2.14, "onset_above_band_gap_eV": 0.76, "onset_of_direct_absorption_at_10_per_μm_eV": 2.81, "direct_absorption_at_589_nm_per_μm": 0.89, "efficiency_of_an_ideal_solar_cell_0.5_μm_thick_by_direct_absorption_percent": 15.6}, "structure": {"cell": {"a": 6.222, "c": 8.371}, "sites": [["Ag", "8b", 0.0015, 0.2456, 0.1221], ["Hg", "4a", 0.7888, 0.7888, 0], ["O", "8b", 0.1233, 0.2519, 0.7334]], "relaxed_in": "r²SCAN", "starting_structure": "a measured one from the Crystallography Open Database"}, "ground_state": {"method": "r²SCAN", "program": "dft", "energy_above_hull_meV_per_atom": 0, "magnetic_order": "none"}, "notes_on_the_results": {"notes": ["Every transition is moved up by 0.70 eV, which makes the least direct gap 1.39 eV, as in HSE06. That is also its band gap.", "The transition across r²SCAN's least direct gap, at Γ, is forbidden or nearly so: its Kane energy 2|p|²/m is under 0.01 eV. The first transition at that point whose mean Kane energy is 1 eV or more lies 2.04 eV higher.", "Direct absorption that is under 1 per μm, but can still matter in a thick piece, begins at the least direct gap of 1.39 eV.", "Some polarisation reaches 1 per μm at 2.08 eV, and at 2.27 eV all of them do, a spread of 0.20 eV. By axis, it is first reached at 2.08 eV across c and 2.27 eV along c.", "Up to 8 eV, the mean ε₂, smoothed by 0.1 eV, has a peak of 9.7 at 4.0 eV.", "Light of 589 nm lies above the direct gap, so the index there is the real part of a complex one, which we haven't tested and which can change fast with the wavelength. The mean index rises by 0.1669 from 656 to 486 nm, for an Abbe number of 11.5, which doesn't count, since the crystal absorbs at or near those wavelengths.", "Sunlight (AM1.5G) offers 33.4 mA/cm² above the band gap of 1.39 eV, of which a film 500 nm thick on a mirror, with no reflection at its front, absorbs 15.9. With only the radiative loss of a perfect absorber with that gap, a film's efficiency would be 15.6%. That is as uncertain as the absorption near the edge.", "The shift exceeds the gap that it corrects, so the strength of the absorption near the edge is uncertain. If p, d or f levels of Hg form a band edge, spin–orbit coupling mixes them, which can brighten a weak or forbidden transition, though not one that parity forbids, and can shrink the spread between polarisations."]}, "run_times": {"this_property": ["HSE06 single point with band energies (20 atoms, 54 k-points, bands at 4 k-points): 2.1 min on 16 vCPUs (AMD EPYC).", "r²SCAN single point with independent-particle optics (20 atoms, 96 k-points, 48-point k-mesh for the optics, 207 bands, k·p interpolation between the k-points): 1.8 min on 4 vCPUs (AMD EPYC).", "r²SCAN single point with independent-particle optics (20 atoms, 96 k-points, 1 k-point for the optics, 27 empty bands): 47 s on 4 vCPUs (AMD EPYC).", "Together these used 43 vCPU-minutes."]}}